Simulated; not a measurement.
{"formula": "CeMo2SbO9", "space_group": "C2/c", "property": "magnetic ground state among collinear orders", "method": {"name": "r²SCAN+U (U = 1 eV on Ce and 2.7 eV on Mo)", "program": "dft", "known_error": "On oxides and halides of Ce and uranium we have tested it on only two measured magnets, which are too few to give its error."}, "notes": ["The moments are spins alone, and a site's is that within a sphere whose radius is about 0.4 of its atom's shortest bond.", "A label such as Ce1 counts that element's sites, in the structure's order.", "The values with spin–orbit coupling rest on a further run, with no atom moved and the spins started along c. All the others leave it out. A small change in Ce's spin doesn't show that the coupling matters little.", "The electrons with a U may settle in several states, and this is the lowest that a search found in this cell. The moment on Ce is the spin alone, without the orbital moment, which opposes the spin and is usually larger.", "In our tests on UO₂, CeO₂ and CeF₃, the gap in r²SCAN+U was about 1 to 3 eV too narrow (against the measured gaps in Chen and Kaltsoyannis, J. Phys. Chem. C 126, 11426, 2022; Lukens et al., Chemical Science, 2023; and Itoh et al., Journal of Luminescence, 2009)."], "caution": "Some of these results are doubtful; see the notes after them.", "values": {"magnetic_order": "ferromagnetic", "kind_of_order_is_decided_in_this_method": false, "net_moment_μB_per_formula_unit": 1.0, "magnetisation_T": 0.053, "site_moments_μB": {"Ce1": 0.94, "Ce2": 0.94}, "with_spin_orbit": {"sizes_of_spin_moments_μB": {"Ce": 0.93}, "net_spin_moment_μB_per_formula_unit": 0.99}, "without_it_on_the_same_k_points": {"sizes_of_spin_moments_μB": {"Ce": 0.94}, "net_spin_moment_μB_per_formula_unit": 1.0}, "list_of_orders": [{"order": "parallel spins", "energy_meV_per_magnetic_atom": 0}, {"order": "spins opposed in half of the Ce2–Ce2 pairs at 6.18 Å, half of the Ce1–Ce2 pairs at 6.21 Å and all at 6.53 Å", "energy_meV_per_magnetic_atom": 0.0}, {"order": "spins opposed in half of the Ce2–Ce2 pairs at 6.18 Å, half of the Ce1–Ce2 pairs at 6.21 Å and none at 6.53 Å", "energy_meV_per_magnetic_atom": 0.0}, {"order": "spins opposed in all of the Ce2–Ce2 pairs at 6.18 Å, half of the Ce1–Ce2 pairs at 6.21 Å and all at 6.53 Å", "energy_meV_per_magnetic_atom": 0.1}]}, "structure": {"cell": {"a": 13.158, "b": 14.568, "c": 10.949, "beta": 123.57}, "sites": [["Ce", "4e", 0, 0.124, 0.25], ["Ce", "4e", 0, 0.6754, 0.25], ["Mo", "8f", 0.1543, 0.1058, 0.0284], ["Mo", "8f", 0.2488, 0.186, 0.6984], ["Sb", "8f", 0.134, 0.4864, 0.5369], ["O", "8f", 0.0178, 0.443, 0.5986], ["O", "8f", 0.0773, 0.0181, 0.9027], ["O", "8f", 0.0848, 0.2107, 0.9424], ["O", "8f", 0.1224, 0.2634, 0.2796], ["O", "8f", 0.1438, 0.0874, 0.1808], ["O", "8f", 0.1431, 0.1609, 0.5137], ["O", "8f", 0.1831, 0.2637, 0.7582], ["O", "8f", 0.1918, 0.4076, 0.9292], ["O", "8f", 0.2049, 0.4209, 0.1971]], "relaxed_in": "r²SCAN+U (U = 1 eV on Ce and 2.7 eV on Mo)", "starting_structure": "a calculated one from the Materials Project"}, "ground_state": {"method": "r²SCAN+U", "program": "dft", "energy_above_hull_meV_per_atom": 11}, "notes_on_the_results": {"notes": ["By their coarse meshes of k-points, the list's energies can be several meV off.", "The lowest orders that were compared lie within 1 meV per magnetic atom of each other, so in this method the crystal would order only below about 10 K, if at all, unless other pairs of spins couple more strongly.", "The magnetic order is undecided, since the lowest states are too close to rank with confidence. One of them has opposed spins and no net moment, and the values are for another.", "This is the lowest state found from 23 collinear starts. The list's distances and energies, per Ce, are from rougher runs with fewer k-points, on the structure relaxed from parallel spins. The list leaves out further states, from 0.0 up."]}}